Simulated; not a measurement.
{"material": "amorphous Si₇₄C₁₃N₁₃ at 2.398 g/cm³", "nominal_atomic_percent": {"C": 13.0, "N": 13.0, "Si": 74.0}, "how_its_cells_were_made": "Learned potentials (NEPs) cooled 6 melts of about 100 atoms (starting temperature 3100 to 3900 K) at 7.3 to 30 K/ps, at the stated density. Of several coolings of each, the amorphous one of lowest energy was annealed by the learned potential PET-MAD. The amorphous ones were 2 from NEP89 and 4 from the NEP fitted to PBEsol. VASP, in r²SCAN+rVV10 without spin, then relaxed each glass's atoms at 0 K. Springs hindered gas molecules from forming while it was hot. The density is an input. So fast a quench leaves far more dangling bonds than a real film has, and the composition may really crystallise or unmix.", "cells": 6, "density": {"method": "It's an input.", "g_per_cm3": 2.4}, "pressure": {"method": "The static pressure at that density, in r²SCAN+rVV10 by our DFT code.", "known_error": "It was within 1.5 GPa of VASP's in 19 films. It depends on the quench, and isn't a prediction of a deposited film's stress.", "gpa": -4.7}, "thermal_conductivity": {"method": "Calculated by the harmonic theory of Allen and Feldman, in r²SCAN+rVV10 without spin, by our plane-wave PAW DFT code. That relaxed each cell's atoms again at its volume, to 0.003 eV/Å, and found its force constants by perturbation theory, at 500 eV and the k-point (¼, ¼, ¼). They were interpolated to 4×4×4 wavevectors, with the long-ranged forces of the Born charges. Those forces are left out in cells 1, 2, 3, 4 and 5, where the filled and empty levels at that k-point, which may be a defect's, lie within 0.5 eV, and the levels there are smeared by 0.05 eV. A mode's diffusivity sums its couplings to the others by the heat flux, and we gave that sum's delta function a Gaussian's standard deviation of 1.2 to 1.3 meV, which is four spacings of the lower half of the modes. The modes have Bose–Einstein statistics, and the structure is frozen at every temperature. Anharmonicity, the long free paths of sound waves, any electrons' heat and a film's interfaces are left out.", "known_error": "It failed its check, and can read far too low. For 17 films of silicon nitride, silicon and carbon at room temperature, it gave a median 0.7 of the measured value, and 0.4 to 1.0 for eight in ten. It told them apart no better than one constant does. Hydrogenated silicon came out at a third of the measured value, and a bulk diamond-like carbon at under a tenth. Three carbon films read 0.8 to 1.5 at room temperature, and 0.4 to 0.9 at 100 K.", "numerical_tests": "In tests on ten networks' cells, more k-points moved the value at 300 K by 1% or less, and the Born charges' forces by up to 3%. Twice the atoms raised silicon's by 11%. VASP's force constants, with our own sum, agreed within about 1% in one cell.", "cautions": ["Some of these results are doubtful; see the notes after them."], "at_300_k_w_per_m_k": 0.784, "its_standard_error_over_the_cells": 0.02, "by_cell_at_300_k_w_per_m_k": {"1": 0.779, "2": 0.751, "3": 0.803, "4": 0.777, "5": 0.732, "6": 0.864}, "thermal_diffusivity_at_300_k_mm2_per_s": 0.441, "by_temperature_w_per_m_k": {"100 K": 0.417, "150 K": 0.583, "200 K": 0.683, "250 K": 0.745, "300 K": 0.784, "400 K": 0.829, "500 K": 0.852, "600 K": 0.866}, "notes_on_the_results": {"cautions": ["In cell 6, halving or doubling the Gaussian changes the value at 300 K by 11%.", "In every cell, halving or doubling the Gaussian changes the value at 100 K by 11 to 19%."]}}, "minimum_thermal_conductivity": {"method": "Cahill and Pohl's formula, for comparison, with the speeds of sound from Voigt's averages of VASP's r²SCAN+rVV10 elastic constants. For those a learned potential proposed how the ions follow a strain.", "known_error": "For 17 films, the value at 300 K was a median 0.75 of the measured one, and 0.55 to 1.5 for eight in ten. It told them apart no better than one constant does.", "longitudinal_and_transverse_speeds_km_per_s": [8.1, 4.93], "at_300_k_w_per_m_k": 1.2, "at_high_temperature_w_per_m_k": 1.5}, "thermodynamics": {"method": "Our harmonic sums over the same r²SCAN+rVV10 modes of our DFT code, at constant volume.", "known_error": "They weren't checked against measurements. They leave out anharmonicity, expansion, the glass transition and the configurational entropy.", "heat_capacity_j_per_g_k": {"100 K": 0.252, "150 K": 0.425, "200 K": 0.563, "250 K": 0.665, "300 K": 0.742, "400 K": 0.841, "500 K": 0.899, "600 K": 0.935}, "vibrational_entropy_at_300_k_j_per_k_and_mole_of_atoms": 16.2, "zero_point_energy_mev_per_atom": 76.9}, "vibrations": {"method": "Our sums over the same harmonic r²SCAN+rVV10 modes and Allen–Feldman diffusivities of our DFT code, with the cells pooled. A participation ratio is 1 where all atoms share a mode's energy equally.", "known_error": "They weren't checked against measurements. In four cells of various glasses, VASP's wavenumbers agreed within about 5 cm⁻¹ (root mean square). So small a cell describes the lowest band poorly, and overstates a localised mode's participation ratio.", "columns": ["per cent of the modes", "their mean diffusivity in mm²/s", "per cent of the conductivity at 300 K", "their mean participation ratio at Γ", "per cent of the infrared intensity at Γ, by the Born charges of cell 6"], "by_wavenumber_per_cm": {"0 to 100": [2.4, 2.001, 15.1, 0.18, 0.3], "100 to 200": [16.9, 0.65, 33.1, 0.43, 0.8], "200 to 300": [16.6, 0.539, 25.1, 0.48, 2.0], "300 to 400": [18.2, 0.384, 17.6, 0.45, 3.5], "400 to 500": [17.9, 0.18, 7.1, 0.33, 4.7], "500 to 600": [8.1, 0.081, 1.2, 0.18, 3.7], "600 to 700": [5.3, 0.033, 0.3, 0.08, 20.1], "700 to 800": [6.9, 0.044, 0.4, 0.08, 40.1], "800 to 900": [4.9, 0.038, 0.2, 0.07, 19.6], "900 to 1000": [1.9, 0.014, 0.0, 0.03, 5.1], "1000 to 1100": [0.6, 0.001, 0.0, 0.02, 0.0], "1100 to 1200": [0.1, 0.001, 0.0, 0.02, 0.0], "1300 to 1400": [0.1, 0.001, 0.0, 0.02, 0.0], "1400 to 1500": [0.1, 0.0, 0.0, 0.02, 0.0], "1700 to 1800": [0.1, 0.0, 0.0, 0.02, 0.0]}}, "run_times": ["r²SCAN+rVV10 relaxation, perturbation theory and Allen–Feldman sums in our DFT code, 5 runs (97 to 103 atoms): 503 to 685 s each on 16 vCPUs (AMD EPYC).", "r²SCAN+rVV10 relaxation, perturbation theory with a field and Allen–Feldman sums in our DFT code (103 atoms): 795 s on 16 vCPUs (AMD EPYC)."]}